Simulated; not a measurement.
{"formula": "Ni2Fe3Sn(PO4)6", "space_group": "R3", "property": "surface energy and work function", "of": {"face": "(1 0 -1 4)", "terminations": ["2 O, with Fe2O2 at 0.40 Å beneath it as cut", "2 O, with FeSnO2 at 0.37 Å beneath it as cut"]}, "method": {"name": "r²SCAN on a slab", "program": "dft", "known_error": "In our r²SCAN tests on four faces of Fe and Ni, work functions were 0.25 to 1.0 eV too low, and Fe's mean surface energy matched measurement; other magnets' are untested."}, "notes": ["The slab was started in the crystal's magnetic order, and no other was tried at the face.", "The surface stress is rough: in our test on one face of a metal, it went from 0.8 to 1.9 N/m with the mesh and the thickness.", "The moments are sizes, for each element's outermost atoms, however deep those lie. Each is within a sphere whose radius is about 0.4 of its atom's shortest bond, so a change in that bond at the face changes the value by that alone.", "The cut isn't flat, but goes round some atoms.", "The cut breaks 5.8 Fe–O (2.04 to 2.06 Å), 3.9 Ni–O (2.06 to 2.18 Å) and 1.9 Sn–O (2.07 Å) bonds per nm², for the two new faces together.", "The slab's two sides differ, so its energy and stress are their means, and any pair of numbers is in the order of the terminations.", "In r²SCAN+U (U = 2.4 eV on Ni and 2.5 eV on Fe) the crystal is a metal. Here it's relaxed and cut without the U, which our slabs keep only for closed shells, or for magnets with a clear gap. The slab's d or f electrons may still have settled in other orbitals than the crystal's, which isn't checked directly.", "The slab's atoms weren't shaken in DFT, so any distortion that orders the orbitals at the face may have been missed. In our tests with a U on six faces whose ions have a choice of orbitals, shaking lowered two surface energies, by 12 and 23%.", "The slab is bare and stoichiometric. A learned potential (PET-OMat) chose its cut and starting positions, from which r²SCAN relaxed it, with its middle held. A reconstruction may have been missed, and no other thickness was tried.", "The values leave out spin–orbit coupling.", "The remaining notes are on the crystal's structure and ground state.", "Without a U, r²SCAN can turn an insulating oxide or halide with moments into a metal.", "r²SCAN can give a metal moments that are too large, or that the real one lacks, and can choose the wrong order."], "caution": "Some of these results are doubtful; see the notes after them.", "structure": {"cell": {"a": 8.558, "c": 20.415}, "sites": [["Ni", "3a", 0, 0, 0.0003], ["Ni", "3a", 0, 0, 0.4953], ["Fe", "3a", 0, 0, 0.1408], ["Fe", "3a", 0, 0, 0.3518], ["Fe", "3a", 0, 0, 0.6405], ["Sn", "3a", 0, 0, 0.8541], ["P", "9b", 0.0055, 0.2972, 0.2464], ["P", "9b", 0.0342, 0.6671, 0.4121], ["O", "9b", 0.0078, 0.8002, 0.8084], ["O", "9b", 0.0123, 0.834, 0.4211], ["O", "9b", 0.0167, 0.2035, 0.3073], ["O", "9b", 0.0182, 0.1849, 0.9232], ["O", "9b", 0.1379, 0.4684, 0.851], ["O", "9b", 0.1429, 0.6738, 0.3521], ["O", "9b", 0.1691, 0.6823, 0.7371], ["O", "9b", 0.1689, 0.4891, 0.237]], "relaxed_in": "r²SCAN", "starting_structure": "a calculated one from the Materials Project", "slab": {"atoms": 108, "thickness_A": 12.6, "surface_cell": {"a": 8.56, "b": 12.0, "gamma": 90.0}}}, "values": {"mean_surface_energy_J_per_m2": 0.61, "work_function_eV": [7.33, 7.29], "mean_tensile_surface_stress_averaged_over_directions_N_per_m": 1.4, "outer_atoms_move_out_from_slab_middle_A": [{"O": -0.1}, {"O": {"least": -0.22, "greatest": -0.1}}], "moment_within_spheres_of_topmost_atoms_μB": [{"Fe": 3.71, "Ni": 1.77}, {"Fe": 3.71, "Ni": 1.67}], "their_moment_within_spheres_in_the_crystal_μB": [{"Fe": 3.75, "Ni": 1.7}, {"Fe": 3.83, "Ni": 1.71}]}, "ground_state": {"method": "r²SCAN", "program": "dft", "energy_above_hull_meV_per_atom": 44, "magnetic_order": "ferromagnetic", "kind_of_order_is_decided_in_this_method": false}, "notes_on_the_results": {"notes": ["Those differ slightly, which adds to the error of any difference between the runs, and can by itself fail a check.", "The remaining notes are on the crystal's structure and ground state.", "The magnetic order is undecided, since the lowest states are too close to rank with confidence.", "The ground state's Fermi level lies about 0.2 eV below a gap of about 1.6 eV, with 1 hole between them for every 36 atoms. A functional without exact exchange, or a high symmetry, can spread out a carrier that the real crystal traps."]}, "run_times": {"this_property": ["The learned potential PET-OMat, first guess at the structure, which DFT may not use (36 atoms): 15 s on 4 vCPUs (AMD EPYC).", "The learned potential PET-OMat, screening and relaxations of candidate slabs, 5 runs: from 10 s (at most 96 atoms) to 21 min (at most 185 atoms, 12 faces) on 16 vCPUs (AMD EPYC), summing to 34 min.", "r²SCAN relaxation in a fixed cell, 2 runs (spin-polarised, cell with vacuum, 7 steps): 4.0 min (72 atoms, 25 k-points) and 8.3 min (108 atoms, 20 k-points) on 16 vCPUs (AMD EPYC).", "r²SCAN single point, 5 runs (spin-polarised): from 3.8 min (36 atoms, 490 k-points) to 13 min (36 atoms, 560 k-points) on 16 vCPUs, summing to 39 min.", "r²SCAN single point with band energies (72 atoms, 49 k-points, bands at 20 k-points, spin-polarised, cell with vacuum): 6.5 min on 16 vCPUs (AMD EPYC).", "r²SCAN relaxation in a fixed cell, with its SCF unconverged (72 atoms, 25 k-points, spin-polarised, cell with vacuum): 11 min on 16 vCPUs (AMD EPYC).", "r²SCAN relaxation in a fixed cell (72 atoms, 25 k-points, spin-polarised, cell with vacuum, 13 steps): 87 min on 32 vCPUs (Intel Xeon).", "r²SCAN relaxation in a fixed cell (72 atoms, 25 k-points, spin-polarised, cell with vacuum, 10 steps): 24 min on 16 vCPUs (AMD EPYC).", "r²SCAN single point, 2 runs (72 atoms, 49 k-points, spin-polarised, cell with vacuum): 8.9 to 11 min each on 16 vCPUs (AMD EPYC).", "r²SCAN single point with band energies (72 atoms, 49 k-points, bands at 8 k-points, spin-polarised, cell with vacuum): 12 min on 16 vCPUs (AMD EPYC).", "Together these used 89 vCPU-hours.", "These runs were for 4 cuts of its faces together."]}}